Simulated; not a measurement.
{"material": "amorphous Si₁O₀.₄₄N₁.₀₄ on 3C-SiC", "family": "amorphous insulators on silicon, germanium and other cubic channels", "design": {"channel": "3C-SiC", "host": "Si", "guest": null, "share": 0.5, "nitrogen": 0.7}, "what": "band alignment of amorphous Si₁O₀.₄₄N₁.₀₄ and 3C-SiC(001), as the mean of 10 stacks", "method": "A stack is periodic, with two abrupt interfaces on 3C-SiC(001), and has no native oxide, interlayer, hydrogen or fixed charge. Both of the channel's faces end in Si. The insulator has just enough extra anions to take the electrons of the faces' cut bonds. The insulator was melted and quenched between the faces by the learned potential PET-MAD, with every mass set to 25 u, under restraints that keep the channel whole, its back bonds free of anions, the anions apart and the film unpolarised. Then r²SCAN relaxed it for up to about eight steps at one k-point, with the channel's inner planes held, and lined up the two sides by the potentials at their atoms. The insulator's edges are medians over 5 cells of the glass alone, which PET-MAD quenched and r²SCAN relaxed. They are from PBE0 with 1/ε∞ of exact exchange, in one snapshot of PET-MAD's zero-point and 300 K vibrations. The channel's edges are HSE06's at r²SCAN's lattice, with the valence edge raised as spin–orbit coupling raises r²SCAN's. The code is our DFT code, but for the channel's lattice and spin–orbit shift and the glass's ε∞, which are VASP's. The optical permittivity is from r²SCAN in VASP.", "check_against_measurements": {"summary": "This method failed its check, against internal photoemission from one group on 12 channels and photoemission from seven groups on silicon. Between channels, a change in the insulator's conduction edge over the channel's valence edge was 0.68 eV off (root mean square), where 0.5 was allowed and predicting no change gives 0.70. A change of insulator was 0.69 eV off for electrons, against 0.64, and 0.87 for holes, against 0.92. Without silica, both were about twice as far off as predicting no change. Against internal photoemission, the conduction edges of insulators other than silica lay 0.5 eV too low on silicon, on average, and 0.5 eV too high on germanium. Barriers for holes were 0.7 eV too high on average, and Al₂O₃'s and HfO₂'s on silicon 0.9 to 2.3 eV too high. Nine of the alloy channels weren't compared, SiGe among them. The channel's gap, which the barrier for electrons subtracts, is unchecked, as are the density, the permittivity and the bonds.", "properties": {}}, "caveats": ["The potential feels no long-range field, and it sets where the ions near the interface end up, and so the interface's dipole. Melting eight pairs again in r²SCAN moved their mean barriers by up to 0.7 eV, and the standard errors leave that out.", "A stack has a gap if r²SCAN gives it over 0.3 eV at its one k-point. The others are averaged in, and the mean is unsound if they are the majority.", "By our own rule, a cell is partly crystallised if its cations' strongest Bragg peak is over half a perfect crystal's. Glassy ones have 0.15 to 0.4 of it, and some lie between.", "The hybrid's gaps of these glasses can miss those of real films by about 2 eV either way. Silica's is 9.9 eV against a measured 8.9 (Afanas'ev and Stesmans, 2000)."], "percent_of_stacks_with_a_gap": 80.0, "channel_gap_ev": 2.221, "values": {"electron_barrier_ev": 3.211, "hole_barrier_ev": 0.356, "insulator_gap_ev": 5.788, "density_g_cm3": 2.609, "optical_permittivity": 3.225}, "standard_errors_of_sampling": {"electron_barrier_ev": 0.28, "hole_barrier_ev": 0.192, "insulator_gap_ev": 0.233, "density_g_cm3": 0.05, "optical_permittivity": 0.064}, "standard_deviation_between_stacks_ev": 0.597, "with_the_glass_edges_from": {"r2scan": {"electron_barrier_ev": 2.55, "hole_barrier_ev": -0.872}, "hse06": {"electron_barrier_ev": 2.793, "hole_barrier_ev": -0.22}, "dielectric_dependent_pbe0_at_rest": {"electron_barrier_ev": 3.341, "hole_barrier_ev": 0.493}}, "partly_crystallised_but_counted_with_the_rest": {"stacks": "0 of 10", "cells_of_the_glass": "0 of 5"}, "definitions": "The barrier for holes is the channel's valence edge less the insulator's, and that for electrons is the insulator's conduction edge less the channel's. By our own rule, the glass's valence edge passes over one filled level for every 20 anions, which in oxides usually puts it 0.2 to 0.7 eV under the highest, and with nitrogen can put it further. Its conduction edge passes over up to as many empty levels that are spread over fewer than ten atoms.", "run_times": ["r²SCAN and HSE06 on the channel's crystal in our DFT code (8 atoms): 9 s on 16 vCPUs (AMD EPYC).", "melt, quench and vibrations of the glass with PET-MAD, 6 runs (129 atoms): 2,822 to 3,154 s each on 4 vCPUs (AMD EPYC).", "r²SCAN relaxation of the glass in our DFT code, 5 runs (129 atoms): 83 to 142 s each on 16 vCPUs (AMD EPYC, Intel Xeon).", "levels of the glass in our DFT code, once with HSE06 and twice with dielectric-dependent PBE0, 5 runs (129 atoms): 141 to 441 s each on 16 vCPUs (AMD EPYC, Intel Xeon).", "r²SCAN relaxation of the glass in our DFT code, with no result: 363 s on 16 vCPUs (Intel Xeon).", "melt and quench of the insulator on the channel with PET-MAD, 10 runs (254 atoms): 746 to 1,854 s each on 16 vCPUs (AMD EPYC, Intel Xeon).", "r²SCAN relaxation of the stack in our DFT code, 10 runs (254 atoms): 53 to 211 s each on 16 vCPUs (AMD EPYC, Intel Xeon)."]}